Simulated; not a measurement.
{"formula": "Mg16InAl12", "space_group": "Cm", "property": "plasma frequency and Fermi velocity", "method": {"name": "r²SCAN", "program": "The DFT code and BoltzTraP2 26.3.1", "known_error": "In our tests on 28 metals, its plasma frequencies missed the measured ones by 13% in the median and were mostly too high, most of all in the magnets Fe and FeSn, at 1.7 and 2.6 times the measured."}, "notes": ["BoltzTraP2 interpolated the bands from 16263 irreducible k-points. The sums over the Fermi surface are at 300 K, without spin–orbit coupling. The plasma frequency is Drude's, unscreened. All electrons are taken to have one mean free path λ, which isn't calculated. Correlations that make electrons heavier are left out."], "caution": "The crystal's structure or ground state is in some doubt; see the notes after the results.", "structure": {"cell": {"a": 10.484, "b": 14.712, "c": 9.039, "beta": 124.55}, "sites": [["Mg", "2a", 0, 0, 0], ["Mg", "2a", 0.0007, 0, 0.3442], ["Mg", "2a", 0.3133, 0, 0.0548], ["Mg", "2a", 0.3425, 0, 0.68], ["Mg", "4b", 0.0151, 0.3044, 0.6612], ["Mg", "4b", 0.0389, 0.3588, 0.3439], ["Mg", "4b", 0.1993, 0.2007, 0.0272], ["Mg", "4b", 0.3287, 0.3251, 0.3506], ["Mg", "4b", 0.3446, 0.3407, 0.7433], ["Mg", "4b", 0.4436, 0.1564, 0.9454], ["In", "2a", 0.6142, 0, 0.6424], ["Al", "2a", 0.6334, 0, 0.1675], ["Al", "2a", 0.8199, 0, 0.5269], ["Al", "4b", 0.0932, 0.0934, 0.7111], ["Al", "4b", 0.183, 0.1846, 0.528], ["Al", "4b", 0.2288, 0.4059, 0.9866], ["Al", "4b", 0.2699, 0.0916, 0.3371], ["Al", "4b", 0.4959, 0.3156, 0.157]], "relaxed_in": "r²SCAN", "starting_structure": "a calculated one from the Alexandria database"}, "values": {"plasma_frequency_eV": 4.08, "rms_fermi_velocity_1e5_m_per_s": 6.14, "resistivity_times_mean_free_path_1e-16_ohm_m2": 20.2, "lowest_plasma_frequency_eV": 3.96, "highest_plasma_frequency_eV": 4.18, "resistivity_times_mean_free_path_along_best_axis_1e-16_ohm_m2": 19.4, "resistivity_times_mean_free_path_along_worst_axis_1e-16_ohm_m2": 21.1}, "ground_state": {"method": "r²SCAN", "program": "dft", "energy_above_hull_meV_per_atom": 13, "magnetic_order": "none"}, "notes_on_the_results": {"notes": ["The plasma frequency is 4.18 eV at 19° from a, 4.11 along b and 3.96 at 19° from the normal to the ab plane, with a root mean square of 4.08. On their own k-mesh, these sums have 0.33 states per eV and atom at the Fermi level.", "The resistivity times λ is 19.4 × 10⁻¹⁶ Ω m² along a, 20.3 along b and 21.1 normal to the ab plane, with a harmonic mean of 20.2.", "The remaining notes are on the crystal's structure and ground state.", "Learned potentials relaxed some other structures of this formula and put them higher, and DFT didn't calculate them, so one may still be lower."]}, "run_times": {"this_property": ["r²SCAN single point with band energies, 31 runs (29 atoms, 90 k-points): from 29 s (bands at 39 k-points) to 5.4 min (bands at 1,161 k-points) on 16 vCPUs (AMD EPYC), summing to 1.8 h.", "BoltzTraP2, band interpolation and Boltzmann transport, 5 runs (29 atoms): from 4 s (9 bands, 39 irreducible k-points) to 24 s (11 bands, 2,112 irreducible k-points) on 4 vCPUs (AMD EPYC), summing to 47 s.", "BoltzTraP2, band interpolation and Boltzmann transport, 2 runs (29 atoms, 11 bands): 2.4 min (5,711 irreducible k-points) and 13 min (16,263 irreducible k-points) on 32 vCPUs (AMD EPYC).", "Together these used 37 vCPU-hours."]}}